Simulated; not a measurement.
{"formula": "Na4TeO5", "space_group": "P-1", "property": "effective masses", "method": {"name": "r²SCAN without spin–orbit coupling or phonons, as the bare bands' conductivity masses, averaged over each edge's carriers at 300 K", "program": "The DFT code and BoltzTraP2 26.3.1", "known_error": "We have no test on bands as narrow as its holes', whose masses depend strongly on the functional, and whose real carriers often hop as small polarons, while in our tests the electrons' masses of 12 semiconductors were 8% off HSE06's."}, "notes": ["A carrier's mass is the harmonic mean over directions.", "The distance to the next band is the least at one k-point, among the states within 0.1 eV of the edge.", "A density-of-states mass gives the effective density of states at 300 K, and can lie under the conductivity mass where a band isn't parabolic.", "Coordinates of k are in the reciprocal axes of the conventional cell.", "The remaining notes are on the crystal's structure and ground state.", "The gap in r²SCAN is typically 20 to 30% too narrow, by our tests."], "values": {"electron_mass_mₑ": 0.48, "electron_masses_by_direction_mₑ": {"at 19° from [111]": 0.44, "at 6° from [11−1]": 0.46, "at 5° from [1−10]": 0.54}, "electron_density_of_states_mass_mₑ": 0.47, "effective_density_of_conduction_states_at_300_K_per_cm3": 8e+18, "conduction_bottom_at": "Γ", "distance_to_the_next_conduction_band_eV": 1.81, "hole_mass_mₑ": 19, "hole_masses_by_direction_mₑ": {"at 9° from b": 12, "at 7° from the normal to the bc plane": 23, "at 19° from [011]": 37}, "hole_density_of_states_mass_mₑ": 17, "effective_density_of_valence_states_at_300_K_per_cm3": 1.7e+21, "valence_top_at": "near k = (0.35, −0.57, 0.19)", "distance_to_the_next_valence_band_eV": 0.0}, "structure": {"cell": {"a": 5.673, "b": 5.7, "c": 8.502, "alpha": 101.64, "beta": 108.89, "gamma": 102.53}, "sites": [["Na", "1a", 0, 0, 0], ["Na", "1g", 0, 0.5, 0.5], ["Na", "2i", 0.1878, 0.4825, 0.9009], ["Na", "2i", 0.1969, 0.0031, 0.4009], ["Na", "2i", 0.3833, 0.5038, 0.3035], ["Te", "2i", 0.4011, 0.9944, 0.7967], ["O", "2i", 0.0659, 0.7771, 0.7603], ["O", "2i", 0.2428, 0.2099, 0.6861], ["O", "2i", 0.2579, 0.7862, 0.1541], ["O", "2i", 0.4096, 0.7752, 0.5979], ["O", "2i", 0.4239, 0.1933, 0.0378]], "relaxed_in": "r²SCAN", "starting_structure": "a measured one from the Crystallography Open Database"}, "ground_state": {"method": "r²SCAN", "program": "dft", "energy_above_hull_meV_per_atom": 0, "magnetic_order": "none"}, "run_times": {"this_property": ["r²SCAN single point with band energies, 5 runs (20 atoms, 48 k-points): from 13 s (bands at 122 k-points) to 20 s (bands at 320 k-points) on 16 vCPUs (AMD EPYC), summing to 79 s.", "r²SCAN single point with band energies (20 atoms, 48 k-points, bands at 1 k-point): 17 s on 4 vCPUs (AMD EPYC).", "BoltzTraP2, band interpolation and Boltzmann transport (20 atoms, 6 bands, 618 irreducible k-points): 11 s on 4 vCPUs (AMD EPYC).", "Together these used 23 vCPU-minutes."]}}